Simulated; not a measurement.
{"formula": "CaAg8Zn2", "space_group": "C2/m", "property": "relaxed structure and formation energy", "method": {"name": "r²SCAN", "program": "dft", "known_error": "On alloys and other crystals with few anions or none in our tests, it missed measured formation enthalpies by 0.05 eV per atom and volumes by 1.5% on average. Its competing phases and elements may have used any of our builds. Put on one zero, their energies agreed within 0.13 meV per atom in nine of ten, but about one magnetic run in fifty ended in another state."}, "notes": ["A learned potential took the relaxation's first steps, and DFT finished it. No distortion of lower symmetry was looked for, except any that an order of spins or orbitals brings, so the crystal may be unstable against one.", "The hull is built from a list of measured and predicted phases of these elements, in the same method. Most of those were relaxed by a learned potential and then loosely by DFT, which in a few left the potential's cell as it was.", "In our tests the cohesive energies of 22 transition metals missed by 0.4 eV per atom on average, and a compound carries its elements' errors in proportion.", "The states at the Fermi level are averaged over about 0.1 eV.", "A label such as Ag1 counts that element's sites, in the structure's order.", "The formation energy is relative to fcc Ca, fcc Ag and hcp Zn.", "Our list of phases has no other structure of this formula, so none was compared."], "values": {"formation_energy_eV_per_atom": -0.068, "energy_above_hull_meV_per_atom": 59, "cohesive_energy_eV_per_atom": 2.61, "band_gap_eV": 0.0, "states_at_fermi_level_per_eV_per_atom": 0.25, "unenhanced_sommerfeld_coefficient_mJ_per_K2_per_mol_of_atoms": 0.6, "density_g_per_cm3": 8.83, "volume_Å3_per_atom": 17.68, "magnetic_order": "none", "dimensions_of_bonding": 3, "is_polar": false, "nearest_neighbours_Å": {"Ag–Zn": 2.71, "Ca–Ag": 2.93}, "neighbours": {"Ca": "12 Ag at 2.93 to 3.07 Å [cuboctahedron]", "Ag1": "3 Zn (2 at 2.77 and 1 at 2.91 Å), 8 Ag at 2.85 to 3.07 Å and 1 Ca at 3.04 Å", "Ag2": "3 Zn (1 at 2.73 and 2 at 2.96 Å), 8 Ag at 2.76 to 3.11 Å and 1 Ca at 2.93 Å [cuboctahedron]", "Ag3": "3 Zn at 2.71 Å, 7 Ag at 2.86 to 3.23 Å and 2 Ca at 3.05 Å", "Ag4": "1 Zn at 2.75 Å, 9 Ag at 2.83 to 3.23 Å and 2 Ca at 3.07 Å [cuboctahedron]", "Zn": "10 Ag at 2.71 to 2.96 Å and 2 Zn at 3.18 Å [cuboctahedron]"}, "shortest_distances_of_other_pairs_Å": {"Ca–Zn": 3.88}, "lowest_mixture_of_other_formulas": [{"formula": "CaAg8Zn4", "space_group": "I4/mmm", "share_of_atoms": 0.591, "formation_energy_eV_per_atom": -0.14, "structure_is_from": "OQMD"}, {"formula": "Ca2Ag7", "space_group": "Cmcm", "share_of_atoms": 0.204, "formation_energy_eV_per_atom": -0.218, "structure_is_from": "the Materials Project"}, {"formula": "Ag", "share_of_atoms": 0.204}], "energy_above_that_mixture_meV_per_atom": 59}, "structure": {"cell": {"a": 14.528, "b": 4.213, "c": 6.746, "beta": 109.6}, "sites": [["Ca", "2a", 0, 0, 0], ["Ag", "4i", 0.1013, 0, 0.4747], ["Ag", "4i", 0.1867, 0, 0.9212], ["Ag", "4i", 0.3499, 0, 0.7742], ["Ag", "4i", 0.4505, 0, 0.28], ["Zn", "4i", 0.2741, 0, 0.3476]], "relaxed_in": "r²SCAN", "before_relaxation": {"source": "a calculated one from the Alexandria database", "space_group": "C2/m", "cell": {"a": 14.445, "b": 4.367, "c": 6.805, "beta": 110.24}, "sites": [["Ca", "2a", 0, 0, 0], ["Ag", "4i", 0.101, 0, 0.4761], ["Ag", "4i", 0.1883, 0, 0.9228], ["Ag", "4i", 0.3518, 0, 0.7749], ["Ag", "4i", 0.4493, 0, 0.2771], ["Zn", "4i", 0.2717, 0, 0.3489]]}}, "notes_on_the_results": {"notes": ["No lower state came from starting with parallel spins."]}, "run_times": {"relaxation_and_ground_state": ["The learned potential PET-MAD, first guess at the structure, which DFT may not use (11 atoms): 14 s on 4 vCPUs (AMD EPYC).", "r²SCAN single point, 2 runs (11 atoms): 21 s (200 k-points, light settings) and 22 s (60 k-points, spin-polarised) on 4 vCPUs (Intel Xeon).", "r²SCAN single point, 3 runs (11 atoms): from 11 s to 20 s (both of those: 200 k-points, spin-polarised, light settings) on 16 vCPUs, summing to 47 s.", "r²SCAN relaxation, 2 runs (11 atoms, 6 steps): 13 s (200 k-points) and 18 s (450 k-points) on 16 vCPUs (AMD EPYC).", "r²SCAN single point with band energies (11 atoms, 240 k-points, bands at 314 k-points): 22 s on 16 vCPUs (Intel Xeon).", "Together these used 30 vCPU-minutes."]}}